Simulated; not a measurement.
{"step": "Si–H → H in one of that atom's back bonds", "site": "a dangling bond on Si, backed by two Si and one O", "place": "1.2 Å into the Si from interface 1, Si(001) under SiO₂", "stack": "SiO₂ on Si(001)", "series": ["H that leaves one passivated site, to end in a back bond (at H133, a dangling bond on Si, backed by two Si and one O) in a stack of SiO₂ on Si(001), by the charge"], "model": "The clean cell has 258 atoms and is 12.2 × 12.2 Å in the plane. It repeats 18 Å of Si and 12 Å of amorphous SiO₂, with no vacuum. In the plane the Si has r²SCAN's lattice constant (a = 5.444 Å). The film is one small, fully bonded network of about 2.3 g/cm³, which stands in for the glass. The channel's atoms with one, two and three bonds to O number 2, 6 and 2 at interface 1, and 4, 5 and 2 at interface 2. The cell is one of 48 networks that were annealed by switching bonds under a model of springs, with six H atoms on chosen sorts of site. The learned potential PET-MAD relaxed the lowest, and r²SCAN chose among eight for a low energy, a clean gap, a small field in the channel and a usual density. The cell was aged until 47 anneals and pushes with PET-MAD proposed nothing that r²SCAN put 0.01 eV lower. r²SCAN then relaxed its atoms and its period. A real interface has many local structures, and this is only one.", "method": "Plane-wave PAW DFT in our DFT code, with waves that fade out about a cutoff of 510 eV and end at 561, the one k-point (¼, ¼, ¼) and 0.01 eV of Gaussian smearing. A model of springs sketched routes for this step, with its possible partners and the sides from which they meet. A learned potential followed those, and proposed 2 routes. The meta-GGA r²SCAN took a single point at each one's top, and relaxed the ends of each, with all atoms free in a fixed lattice. It ran a climbing-image nudged elastic band of five inner images on 2 of them, and the one with about the lowest top is given, with a preference for the named bonds and for low ends. The screened hybrid HSE06 then relaxed that route's ends and band again. The values in the double range-separated hybrid HISS are single points on HSE06's structures. The values in the GGA RPBE are single points on r²SCAN's structures. The periodic images of each stage's fitted dipole are removed by this study's own model of layered dielectrics. Every functional's start, top and end were solved with a search for lower electronic states. This is one step at one site of one model, and another mechanism can be lower. The energies have no vibrations, tunnelling or temperature.", "known_errors": "Against 10 measured activation energies of H₂'s reaction with dangling bonds and of the H's loss, with zero-point terms, HSE06 was 0.35 eV off on average (16% of their size). That missed our marks, but beat predicting no change between like cases. The others' mean misses were: HISS 0.36 eV (17%), r²SCAN 0.39 eV (18%). At the Si and Ge of a channel, its barriers counted from H₂ in the gas were on average 0.33 eV too low (21%), and its energies to free an H atom 0.48 eV too high (18%). Some of the measured barriers count from H₂ dissolved in the oxide, which could move that first error by 0.1 eV (6%) either way. Those are all in Si, SiGe, SiC or SiO₂, and no other material's, passivant's or step's energy was checked. In 162 cases drawn at random, a wider search from another seed found a top over 0.1 eV lower in r²SCAN for 11, by up to 1.05 eV (65% of its barrier). In 124 cases, VASP's r²SCAN barrier on the same structures differed by 0.01 eV on average (0.9%).", "conventions": "The reaction energy is the end's less the start's. Each is this route's own local minimum, with the reactants or the products side by side, and their lowest form can lie well under it. Atoms keep their numbers in the clean stack, but for added ones and the site's own H, which follow those, and z runs across the layers. Each near atom is given in one periodic image, so a bond may cross the cell's edge. An IAO charge is an atom's charge in our DFT code's intrinsic atomic orbitals.", "bonds_in_HSE06": {"broken": ["Si112–Si128"], "formed": ["Si112–H259"]}, "barrier_eV": {"HSE06": 2.09, "HISS": 2.29, "r²SCAN": 2.0, "RPBE": 1.89}, "reverse_barrier_eV": {"HSE06": 0.12, "HISS": 0.17, "r²SCAN": 0.09, "RPBE": 0.08}, "reaction_energy_eV": {"HSE06": 1.97, "HISS": 2.12, "r²SCAN": 1.92, "RPBE": 1.81}, "agreement_of_the_functionals": {"spread_of_the_barrier": "0.40 eV, or 19% of HSE06's barrier", "all_give_the_reaction_energy_one_sign": true}, "paths": {"HSE06": {"distance_along_it_angstrom": [0.0, 0.42, 0.9, 1.37, 1.86, 2.16, 2.47], "uncorrected_energy_eV": [0.0, 0.06, 0.42, 1.4, 2.09, 2.01, 1.97], "lengths_angstrom": {"Si112–Si128": [2.33, 2.31, 2.29, 2.43, 2.75, 2.93, 3.08], "Si112–H259": [3.21, 3.04, 2.65, 2.2, 1.84, 1.65, 1.58]}}, "r²SCAN": {"distance_along_it_angstrom": [0.0, 0.39, 0.77, 1.12, 1.49, 1.88, 2.4], "uncorrected_energy_eV": [0.0, 0.05, 0.26, 0.74, 1.61, 2.0, 1.92], "lengths_angstrom": {"Si112–Si128": [2.33, 2.31, 2.29, 2.32, 2.51, 2.77, 3.07], "Si112–H259": [3.21, 3.07, 2.79, 2.45, 2.13, 1.84, 1.6]}}}, "hydrogen's_vibrations_in_r²SCAN": {"moving_atoms_with_all_others_held": ["H259"], "harmonic_modes_per_cm": {"start": [646, 734, 2147], "top": ["161i", 751, 1841], "end": [591, 960, 1673]}, "zero_point_energy_to_add_eV": {"barrier": {"H": -0.058, "D": -0.041}, "reverse_barrier": {"H": -0.039, "D": -0.028}, "reaction_energy": {"H": -0.019, "D": -0.013}}}, "rates": {"about": "Estimates as (kT/h) exp(−barrier/kT), with any zero-point term above, and with no entropy or tunnelling. They are for atoms that already lie as at that end, so the supply of a reactant isn't in them. A barrier under 0.15 eV has none, nor has a path with no top between its ends, or an end that is held or that lies over a dip. The isotope ratio is from the harmonic partition functions of the modes above. An error of 0.1 eV is a factor of 18 at 125 °C, and of 6 at 400 °C.", "forward at 125 °C": {"log10_per_second": {"HSE06": -12.8, "HISS": -15.3, "r²SCAN": -11.7, "RPBE": -10.3}, "spread_in_decades": 5.0, "rate_over_that_with_D_for_every_moving_H": 1.8}, "forward at 400 °C": {"log10_per_second": {"HSE06": -2.1, "HISS": -3.6, "r²SCAN": -1.4, "RPBE": -0.6}, "spread_in_decades": 3.0, "rate_over_that_with_D_for_every_moving_H": 1.6}}, "electrons_in_HSE06": {"gap of Si, eV": 1.13, "start": {"iao_charges": {"H259": -0.1, "Si128": 0.69, "Si112": -0.16}}, "top": {"iao_charges": {"H259": -0.04, "Si128": 0.49, "Si112": -0.02}, "localised orbitals over the valence edge of Si": [{"eV": -0.14, "spin": "both", "filling": 1.0, "largest_shares": {"Si128": 0.22, "Si112": 0.1, "H259": 0.06, "Si117": 0.06}}]}, "end": {"iao_charges": {"H259": -0.11, "Si128": 0.51, "Si112": 0.09}, "localised orbitals over the valence edge of Si": [{"eV": -0.19, "spin": "both", "filling": 1.0, "largest_shares": {"Si128": 0.23, "Si117": 0.12, "O181": 0.04, "H259": 0.04}}]}}, "ends_in_HSE06": {"start": [{"atom": "H259", "bonds_angstrom": {"Si128": 1.486}}, {"atom": "Si128", "bonds_angstrom": {"H259": 1.486, "O181": 1.635, "Si112": 2.328, "Si117": 2.333}, "bond_angles_degrees": [104.2, 105.3, 109.1, 111.7, 112.6, 113.2]}, {"atom": "Si112", "bonds_angstrom": {"Si128": 2.328, "Si123": 2.336, "Si101": 2.337, "Si110": 2.343}, "bond_angles_degrees": [99.8, 105.9, 107.6, 110.6, 114.5, 117.4]}], "end": [{"atom": "H259", "bonds_angstrom": {"Si112": 1.578, "Si128": 1.699}, "bond_angles_degrees": [140.3]}, {"atom": "Si128", "bonds_angstrom": {"O181": 1.651, "H259": 1.699, "Si117": 2.427}, "bond_angles_degrees": [93.9, 97.4, 98.4]}, {"atom": "Si112", "bonds_angstrom": {"H259": 1.578, "Si110": 2.332, "Si101": 2.336, "Si123": 2.337}, "bond_angles_degrees": [93.1, 98.5, 101.3, 117.1, 120.5, 125.4]}]}, "near_atoms_in_HSE06_angstrom": {"start": {"H259": [-1.09, -0.14, 0.9], "Si128": [-0.85, -1.02, -0.28], "Si112": [0.94, -0.3, -1.58], "O181": [-0.4, -2.5, 0.25], "O256": [2.31, 0.47, 1.21], "Si123": [2.82, -0.18, -0.19], "Si110": [0.36, 1.62, -2.78], "Si117": [-2.76, -1.39, -1.56], "Si119": [-0.21, 3.43, -1.36], "O216": [-1.92, 2.83, 1.43], "O182": [3.37, -1.64, 0.32], "Si101": [1.54, -2.13, -2.91], "Si129": [-2.25, 3.28, -0.11], "Si130": [0.12, -4.0, -0.12], "O213": [-0.55, 0.59, 4.15], "Si99": [-1.46, 1.02, -4.17], "Si111": [2.09, -3.91, -1.44], "O197": [0.21, -4.62, 1.39], "Si107": [-2.15, -3.25, -2.88], "Si113": [4.63, 0.82, -1.37], "Si127": [-4.7, -1.53, -0.23], "O239": [-4.26, -2.3, 1.16], "O199": [-2.42, -1.31, 4.15], "Si100": [-0.3, -2.68, -4.23], "Si93": [2.22, 2.21, -4.1], "Si92": [3.37, -1.49, -4.23]}, "top, those over 0.1 Å from the start": {"H259": [0.0, 0.0, 0.0], "Si128": [-1.12, -1.05, 0.14]}, "end, those over 0.1 Å from the start": {"H259": [0.0, -0.15, -0.44], "Si128": [-1.18, -1.09, 0.34], "Si112": [1.03, -0.24, -1.63], "O181": [-0.34, -2.5, 0.16]}}, "other_routes_in_r²SCAN": ["Its top lies 0.02 eV over the given one's."], "run_times": ["r²SCAN relaxation in our DFT code (258 atoms): 66 s on 16 vCPUs (AMD EPYC).", "r²SCAN single point with a search for lower states in our DFT code, 4 runs (258 atoms): 119 to 205 s each on 16 vCPUs (AMD EPYC).", "sketches of the reaction's routes from a model of springs: 3 s on 2 vCPUs (AMD EPYC).", "searches for saddles and their ends with a learned potential, and not DFT (258 atoms): 16 s on one shared H100.", "r²SCAN single point in our DFT code, 2 runs (258 atoms): 30 to 31 s each on 16 vCPUs (AMD EPYC).", "r²SCAN relaxation of a reaction's end in our DFT code, 4 runs (258 atoms): 54 to 70 s each on 16 vCPUs (AMD EPYC).", "r²SCAN elastic band in our DFT code, 2 runs (258 atoms): 396 to 459 s each on 16 vCPUs (AMD EPYC).", "HSE06 relaxation in our DFT code (258 atoms): 20 s on one H100.", "HSE06 single point with a search for lower states in our DFT code, 4 runs (258 atoms): 31 to 37 s each on one H200.", "HSE06 relaxation of a reaction's end in our DFT code, 2 runs (258 atoms): 156 to 247 s each on 16 vCPUs (AMD EPYC).", "HSE06 elastic band in our DFT code (258 atoms): 1,285 s on 32 vCPUs (AMD EPYC).", "HISS single point with a search for lower states in our DFT code (258 atoms): 52 s on one H100.", "HISS single point with a search for lower states in our DFT code, 3 runs (258 atoms): 51 to 60 s each on one H200.", "RPBE single point with a search for lower states in our DFT code, 4 runs (258 atoms): 64 to 77 s each on 16 vCPUs (AMD EPYC).", "r²SCAN displacements of hydrogen in our DFT code, 3 runs (258 atoms): 125 to 132 s each on 16 vCPUs (AMD EPYC)."]}